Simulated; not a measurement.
{"film": "amorphous In–Ga–Zn oxide (In:Ga:Zn = 1:1:2)", "defect": "an oxygen vacancy", "method": "Plane-wave PAW DFT in VASP 6.6.1, with the potentials In_d, Ga_d_GW, Zn, O and H, at 450 eV, in a periodic amorphous cell of about 72 metal atoms, made self-consistent at the one k-point (¼, ¼, ¼). Each run begins with a rough one in PBEsol, which in a charged cell gives a BRMIX warning, as it starts from neutral atoms. Every run is a single point at a structure that r²SCAN relaxed in our DFT code, in a cell that a learned potential had quenched. A defect's structure is a minimum from a search about one site. It needn't be the lowest there, nor its charge the stable one. The cell has one defect for about 100 O, and a uniform background cancels any charge. Its O are matched to the perfect film's by the least movement, which also names any vacant site, and a distance from the defect is from the nearest of that site and its H. The O K edge is the absorption of X-rays by one O's 1s electron, in the dipole approximation, as the mean of three polarisations. The cell is made self-consistent, without spin, with a whole 1s electron or half of one taken from that O and from the cell, in the meta-GGA r²SCAN or LAK. With that density held, the empty levels are found at four special k-points. A line's energy is its level, plus the cost in total energy of the whole hole in the same functional, plus one constant for each method, which puts crystalline ZnO's highest peak at 537.6 eV, the median of seven published spectra, which span 1.1 eV. Lines are Gaussians, 1 eV wide at half height, and there are no vibrations or excitations of a second electron. Everything is for 528 to 548 eV. The edge is where the cross-section first reaches 0.25 Mb, the mean energy is weighted by it, and a peak is a maximum that stands out by 3% of the highest. An initial-state shift is the depth of r²SCAN's 1s level with no hole, less the mean in the perfect cell. For that, the levels of the half of the atoms that lie furthest from the defect are aligned with the perfect cell's. The O is the hydroxyl's, or at a vacancy the one within 4 Å whose level the vacancy changes most, up or down. It's compared with the O at the same site of the perfect film. A film's spectrum would be the mean over all its O. In, Ga and Zn count as bonded to O within 2.65, 2.35 and 2.5 Å, and to H within 2.45, 2.2 and 2.25, and H to O within 1.3.", "film's_making": "The film is modelled by 8 cubic, periodic and stoichiometric cells of 162 atoms, with no surface and no hydrogen of their own. A learned potential cooled each from a melt, at 30 K/ps from 1,900 to 700 K, at no pressure. Most compositions were cooled more slowly, but those like this one then tend to crystallise. r²SCAN relaxed the cells to zero pressure, though a cube keeps a shear stress of about 1 GPa, and aged them: it put a vacancy (neutral, and +2) or a proton at each O, or a hydride beside each metal atom, relaxed, undid that and relaxed again, and kept any form that was over 0.04 eV lower with no O–O or metal–metal bond. A wider search can still find lower ones. A sputtered or ALD film isn't made so, and its structure may differ.", "known_errors": "At three sites in r²SCAN with a whole hole, a 3×3×3 mesh in place of the four k-points changed the cross-section by 1% on average, and moved the edge and peaks by at most 0.1 eV, though a faint peak can come or go. No larger cell was tried, and no second code has repeated a spectrum.", "lab_check": "Six measured peaks of crystalline β-Ga₂O₃, In₂O₃ and Mg(OH)₂ were compared with our nearest ones. On the scale that we had fixed beforehand, from the highest peaks of ZnO and MgO, r²SCAN's with a whole hole were 1.0 eV off on average, or 30% of the peaks' spacing, which misses our bar of 15%. That matched different peaks of MgO, so after seeing the spectra we set the scale here on ZnO alone. On it the miss is 0.5 eV (15%) with a whole hole in either functional, which is no fresh test. Half a hole does as well on the oxides, but gives no separate first peak in the hydroxide. The heights weren't checked, and we found no measured spectrum of a film like these or of a defect.", "series": "O K edges: oxygen vacancies in amorphous In–Ga–Zn oxide (In:Ga:Zn = 1:1:2)", "cell": {"name": "cell 7, site 139", "atoms_with_no_defect": "In18 Ga18 Zn36 O90", "side_Å": 12.91, "film's_density_g/cm³": 5.67}, "charge": "0", "metals_about_the_vacant_site_in_the_perfect_film": "GaZn3", "atoms_within_4_Å_of_the_defect_or_described_below,_by_their_numbers_in_this_cell,_xyz_in_Å": "the vacant site: 0.00 0.00 0.00; Ga 34: -0.34 -1.15 0.77; Zn 54: 1.54 -0.03 -0.77; Zn 65: -1.27 0.30 -1.12; Zn 69: -0.22 1.65 1.53; O 78: -1.21 2.13 -0.14; O 98: 0.91 -1.51 2.09; O 95: -2.09 -1.03 1.56; O 110: -0.32 -2.89 0.01; O 113: 1.59 1.71 -1.86; O 114: -2.68 -1.08 -1.20; O 94: 1.83 -1.66 -1.93; O 126: 1.18 2.75 0.94; O 144: 3.12 0.08 0.38; O 119: -0.64 0.74 3.15; Zn 40: 0.47 3.17 -0.83; O 117: -1.43 1.09 -2.85; Zn 64: 0.35 -2.99 -1.81; Zn 56: 0.39 1.30 -3.44; Ga 20: -3.21 -1.89 0.38; Zn 60: 0.50 -0.87 3.83; Ga 26: -2.97 2.64 0.14", "O": "atom 78", "is": "the most changed O within 4 Å", "neighbours_(and_how_many_O_each_metal_has)": "Ga at 1.85 Å (4 O), Zn at 1.99 Å (3 O), Zn at 2.07 Å (3 O), Zn at 2.10 Å (4 O)", "from_the_defect_Å": 2.45, "in_the_perfect_film": "Ga at 1.82 Å (4 O), Zn at 2.06 Å (4 O), Zn at 2.06 Å (4 O), Zn at 2.07 Å (4 O)", "moved_from_there_Å": 0.22, "initial-state_shift_in_r²SCAN_eV": 0.23, "of_which_the_change_from_the_perfect_film_eV": 0.42, "absorption_in_the_perfect_film": {"cross-section_in_Mb_at_every_0.5_eV_from_528_eV": {"r²SCAN, whole hole": "0.00 0.00 0.00 0.00 0.00 0.01 0.03 0.09 0.18 0.31 0.47 0.67 0.89 1.06 1.09 0.98 0.85 0.83 0.77 0.71 0.69 0.67 0.71 0.75 0.70 0.62 0.59 0.60 0.54 0.45 0.39 0.42 0.46 0.44 0.40 0.39 0.37 0.35 0.32 0.33 0.38", "r²SCAN, half a hole": "0.00 0.00 0.00 0.00 0.01 0.03 0.07 0.13 0.20 0.28 0.39 0.55 0.76 0.95 1.10 1.07 0.97 0.91 0.86 0.84 0.80 0.82 0.89 0.91 0.85 0.81 0.87 0.83 0.65 0.52 0.52 0.58 0.57 0.53 0.52 0.49 0.45 0.40 0.40 0.46 0.44", "LAK, whole hole": "0.00 0.00 0.00 0.00 0.00 0.01 0.04 0.11 0.21 0.35 0.52 0.70 0.89 1.03 1.04 0.91 0.79 0.78 0.72 0.67 0.65 0.64 0.68 0.70 0.66 0.61 0.58 0.58 0.53 0.44 0.39 0.42 0.46 0.43 0.39 0.37 0.35 0.34 0.32 0.33 0.36"}, "peaks_in_eV_(and_Mb)": {"r²SCAN, whole hole": "534.8 (1.09), 539.5 (0.75), 544.0 (0.46)", "r²SCAN, half a hole": "535.1 (1.12), 539.3 (0.92), 541.2 (0.88), 543.6 (0.59)", "LAK, whole hole": "534.8 (1.05), 539.4 (0.70), 543.9 (0.46)"}, "edge_eV": {"r²SCAN, whole hole": 532.29, "r²SCAN, half a hole": 532.33, "LAK, whole hole": 532.14}, "mean_energy_eV": {"r²SCAN, whole hole": 538.87, "r²SCAN, half a hole": 539.28, "LAK, whole hole": 538.81}}, "absorption_with_the_defect": {"cross-section_in_Mb_at_every_0.5_eV_from_528_eV": {"r²SCAN, whole hole": "0.00 0.00 0.00 0.00 0.00 0.01 0.04 0.10 0.23 0.39 0.47 0.57 0.81 1.05 1.09 1.01 0.99 0.98 0.92 0.76 0.67 0.62 0.60 0.62 0.60 0.57 0.56 0.54 0.52 0.44 0.38 0.36 0.37 0.38 0.35 0.33 0.33 0.35 0.34 0.34 0.38", "r²SCAN, half a hole": "0.00 0.00 0.00 0.00 0.01 0.03 0.08 0.15 0.28 0.38 0.41 0.51 0.72 0.92 1.02 1.04 1.09 1.18 1.13 0.96 0.85 0.77 0.78 0.79 0.75 0.75 0.75 0.75 0.64 0.50 0.45 0.47 0.48 0.45 0.42 0.41 0.42 0.40 0.38 0.43 0.48", "LAK, whole hole": "0.00 0.00 0.00 0.00 0.00 0.01 0.05 0.13 0.27 0.40 0.47 0.62 0.87 1.03 0.99 0.96 0.95 0.94 0.87 0.71 0.62 0.59 0.58 0.57 0.55 0.55 0.55 0.53 0.50 0.43 0.37 0.35 0.37 0.36 0.33 0.31 0.32 0.35 0.34 0.34 0.38"}, "peaks_in_eV_(and_Mb)": {"r²SCAN, whole hole": "534.8 (1.10)", "r²SCAN, half a hole": "536.6 (1.19)", "LAK, whole hole": "534.6 (1.03)"}, "edge_eV": {"r²SCAN, whole hole": 532.07, "r²SCAN, half a hole": 531.9, "LAK, whole hole": 531.93}, "mean_energy_eV": {"r²SCAN, whole hole": 538.67, "r²SCAN, half a hole": 538.99, "LAK, whole hole": 538.6}}, "change_from_the_perfect_film_eV": {"edge": {"r²SCAN, whole hole": -0.22, "r²SCAN, half a hole": -0.43, "LAK, whole hole": -0.22}, "mean energy": {"r²SCAN, whole hole": -0.2, "r²SCAN, half a hole": -0.29, "LAK, whole hole": -0.2}}, "run_times": ["r²SCAN ground state, with core levels and field gradients, in VASP, 2 runs (161 to 162 atoms): 710 to 942 s each on 16 vCPUs (AMD EPYC).", "r²SCAN single point with a core hole, and its absorption at that density, in VASP, 2 runs (161 to 162 atoms): 1,441 to 2,065 s each on 16 vCPUs (Intel Xeon).", "r²SCAN single point with half a core hole, and its absorption at that density, in VASP, 2 runs (161 to 162 atoms): 2,288 to 2,628 s each on 16 vCPUs (AMD EPYC, Intel Xeon).", "LAK single point with a core hole, and its absorption at that density, in VASP, 2 runs (161 to 162 atoms): 2,404 to 2,701 s each on 16 vCPUs (AMD EPYC, Intel Xeon).", "LAK ground state, with core levels and field gradients, in VASP, 2 runs (161 to 162 atoms): 796 to 1,082 s each on 16 vCPUs (AMD EPYC)."]}